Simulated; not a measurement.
{"formula": "CsKLiCl3", "space_group": "Cmcm", "property": "orbital make-up of the electronic states", "method": {"name": "r²SCAN+rVV10, with Löwdin's projections of the states", "program": "our DFT code", "known_error": "In our tests on 61 crystals, our DFT code and VASP agreed within 0.05 eV on a centre and 1 point on a share nine times in ten, but another choice of orbitals often changes a share by 10 to 60% of itself, and typically moves a centre by 0.1 eV, or by 0.3 for an early metal's d and 0.7 for a metal's p."}, "notes": ["Our DFT code projects the states on free atoms' orbitals, made orthogonal by Löwdin's method, and our own script averages over energy, so counts and shares are approximate.", "A shell's centre is the mean energy of the middle 80% of its filled states, over all its element's atoms, and its marks are the means around their 10% and 90% points. Its count includes its share of the bonds, so a formally empty shell has one too.", "Energies are from the valence-band top, and states are counted down to −17 eV. A shell may have gaps between its marks, so its centre is a mean and needn't be a level. Weight in a distant band can pull a mark far out, and the centre too.", "The shares of the highest filled and the lowest empty state are means over any states that are degenerate with them. Those within 0.3 eV can differ, since a flatter band nearby can outweigh that state.", "The empty d shell of Cs isn't projected on, so the other atoms' shares take in part of that weight.", "These states are calculated without spin–orbit coupling, which would split Cs 5p.", "The remaining notes are on the crystal's structure and ground state.", "The gap of a halide in r²SCAN+rVV10 is typically 25 to 35% too narrow, by our tests."], "caution": "Some of these results are doubtful; see the notes after them.", "values": {"filled_shells": {"Cs 5p": {"electrons_per_atom": 6.0, "centre_eV": -5.92, "lower_mark_eV": -6.1, "upper_mark_eV": -5.8}, "K 3p": {"electrons_per_atom": 6.0, "centre_eV": -10.74, "lower_mark_eV": -10.9, "upper_mark_eV": -10.6}, "Cl 3p": {"electrons_per_atom": 5.8, "centre_eV": -0.66, "lower_mark_eV": -1.4, "upper_mark_eV": -0.2}}, "shares_within_0.3_eV_of_the_valence_band_top_percent": {"Cl 3p": 98, "the rest": 2}, "shares_within_0.3_eV_of_the_conduction_band_bottom_percent": {"Cl 3p": 2, "the rest": 98}, "shares_of_the_highest_filled_state_percent": {"Cl 3p": 98, "the rest": 2}, "shares_of_the_lowest_empty_state_percent": {"the rest": 100}}, "structure": {"cell": {"a": 4.331, "b": 14.518, "c": 11.721}, "sites": [["Cs", "4c", 0, 0.264, 0.25], ["K", "4a", 0, 0, 0], ["Li", "4c", 0, 0.5438, 0.25], ["Cl", "4c", 0, 0.956, 0.25], ["Cl", "8f", 0, 0.3672, 0.5851]], "relaxed_in": "r²SCAN+rVV10", "starting_structure": "a calculated one from the Alexandria database"}, "ground_state": {"method": "r²SCAN+rVV10", "program": "our DFT code", "energy_above_hull_meV_per_atom": 36, "magnetic_order": "none"}, "notes_on_the_results": {"notes": ["The highest energy at which Cs 5p holds most of the states is −5.64 eV, and the next band begins 3.85 eV above that. The highest energy at which K 3p holds most of the states is −10.59 eV, and the next band begins 4.30 eV above that.", "The rest of the states lies in shells that aren't named, such as most elements' outer s, or in no orbital, as between the atoms. At the conduction-band bottom it is so large that the named shells are a poor description. Most metals' empty p shells aren't projected on, so their neighbours' counts and shares take in part of that weight."]}, "run_times": {"this_property": ["Our DFT code, r²SCAN+rVV10 single point with density of states (12 atoms, 108 k-points, 980-point k-mesh for the density of states): 37 s on 16 vCPUs (Intel Xeon)."]}}